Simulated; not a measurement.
{"formula": "NbNi2B2", "space_group": "Cmc2_1", "property": "plasma frequency and Fermi velocity", "method": {"name": "r²SCAN", "program": "The DFT code and BoltzTraP2 26.3.1", "known_error": "In our tests on 28 metals, its plasma frequencies missed the measured ones by 13% in the median and were mostly too high, most of all in the magnets Fe and FeSn, at 1.7 and 2.6 times the measured."}, "notes": ["BoltzTraP2 interpolated the bands from 344 irreducible k-points. The sums over the Fermi surface are at 300 K, without spin–orbit coupling. The plasma frequency is Drude's, unscreened. All electrons are taken to have one mean free path λ, which isn't calculated. Correlations that make electrons heavier are left out."], "caution": "The crystal's structure or ground state is in some doubt; see the notes after the results.", "values": {"plasma_frequency_eV": 3.27, "rms_fermi_velocity_1e5_m_per_s": 2.82, "resistivity_times_mean_free_path_1e-16_ohm_m2": 13.8, "lowest_plasma_frequency_eV": 2.48, "highest_plasma_frequency_eV": 4.2, "resistivity_times_mean_free_path_along_best_axis_1e-16_ohm_m2": 8.74, "resistivity_times_mean_free_path_along_worst_axis_1e-16_ohm_m2": 25.4}, "structure": {"cell": {"a": 3.239, "b": 9.597, "c": 6.261}, "sites": [["Nb", "4a", 0, 0.0847, 0], ["Ni", "4a", 0, 0.1887, 0.3924], ["Ni", "4a", 0, 0.3813, 0.1516], ["B", "4a", 0, 0.2601, 0.699], ["B", "4a", 0, 0.4332, 0.8097]], "relaxed_in": "r²SCAN", "starting_structure": "a calculated one from the Alexandria database"}, "ground_state": {"method": "r²SCAN", "program": "dft", "energy_above_hull_meV_per_atom": 29, "magnetic_order": "none"}, "notes_on_the_results": {"notes": ["The plasma frequency is 4.20 eV along c, 2.89 along b and 2.48 along a, with a root mean square of 3.27. On their own k-mesh, these sums have 0.50 states per eV and atom at the Fermi level.", "The resistivity times λ is 8.74 × 10⁻¹⁶ Ω m² along c, 15.6 along b and 25.4 along a, with a harmonic mean of 13.8.", "The remaining notes are on the crystal's structure and ground state.", "Another structure of this formula, one from Alexandria in space group I4/mmm, lies 16 meV per atom below the crystal."]}, "run_times": {"this_property": ["r²SCAN single point with band energies (10 atoms, 432 k-points, bands at 144 k-points): 40 s on 4 vCPUs (Intel Xeon).", "r²SCAN single point with band energies, 2 runs (10 atoms, 432 k-points): 14 s (bands at 344 k-points) and 17 s (bands at 320 k-points) on 16 vCPUs (Intel Xeon).", "BoltzTraP2, band interpolation and Boltzmann transport, 2 runs (10 atoms, 7 bands): 7 s (344 irreducible k-points) and 8 s (144 irreducible k-points) on 4 vCPUs (AMD EPYC).", "Together these used 12 vCPU-minutes."]}}